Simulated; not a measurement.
{"formula": "Sr3Pt2Sn4", "space_group": "C2/m", "property": "orbital make-up of the electronic states", "method": {"name": "r²SCAN, with Löwdin's projections of the states", "program": "our DFT code", "known_error": "In our tests on 61 crystals, our DFT code and VASP agreed within 0.05 eV on a centre and 1 point on a share nine times in ten, but another choice of orbitals often changes a share by 10 to 60% of itself, and typically moves a centre by 0.1 eV, or by 0.3 for an early metal's d and 0.7 for a metal's p."}, "notes": ["Our DFT code projects the states on free atoms' orbitals, made orthogonal by Löwdin's method, and our own script averages over energy, so counts and shares are approximate.", "A shell's centre is the mean energy of the middle 80% of its filled states, over all its element's atoms, and its marks are the means around their 10% and 90% points. Its count includes its share of the bonds, so a formally empty shell has one too.", "Energies are from the Fermi level, and states are counted down to −12 eV, or −17 for Sn 5s and Sn 5p. A shell may have gaps between its marks, so its centre is a mean and needn't be a level. Weight in a distant band can pull a mark far out, and the centre too.", "Densities of states are of both spins, and are converged to about 5%, except beside narrow peaks and in dips. Those at the Fermi level are averaged over about 0.1 eV, so beside a steep edge they take in its tail.", "The rest of the states lies in shells that aren't named, such as most elements' outer s, or in no orbital, as between the atoms. Most metals' empty p shells aren't projected on, so their neighbours' counts and shares take in part of that weight.", "The empty d shell of Sr is projected on for the shares, and not for the counts.", "The d shell of Sr is wide enough to take in part of the neighbours' states, so its weight at the Fermi level can be too high.", "These states are calculated without spin–orbit coupling, which would split Pt 5d and Sn 5p."], "structure": {"cell": {"a": 11.601, "b": 4.797, "c": 9.38, "beta": 106.52}, "sites": [["Sr", "2a", 0, 0, 0], ["Sr", "4i", 0.3839, 0, 0.3109], ["Pt", "4i", 0.3299, 0, 0.668], ["Sn", "4i", 0.1233, 0, 0.4245], ["Sn", "4i", 0.2831, 0, 0.9257]], "relaxed_in": "r²SCAN", "starting_structure": "a calculated one from the Alexandria database"}, "values": {"filled_shells": {"Pt 5d": {"electrons_per_atom": 9.2, "centre_eV": -3.27, "lower_mark_eV": -4.4, "upper_mark_eV": -1.9}, "Sn 5s": {"electrons_per_atom": 1.6, "centre_eV": -7.41, "lower_mark_eV": -9.1, "upper_mark_eV": -2.4}, "Sn 5p": {"electrons_per_atom": 3.2, "centre_eV": -2.51, "lower_mark_eV": -5.3, "upper_mark_eV": -0.5}}, "states_at_the_fermi_level_per_eV_per_atom": 0.44, "mean_states_per_eV_per_atom_in_ranges_from_the_fermi_level": {"−1.5 to 0 eV": 0.52, "−0.3 to 0 eV": 0.45, "0 to 0.3 eV": 0.38, "0 to 1.5 eV": 0.41}, "shares_at_the_fermi_level_percent": {"Sn 5p": 43, "Sr 4d": 31, "Pt 5d": 14, "Sn 5s": 4, "the rest": 8}, "states_at_the_fermi_level_per_eV_per_atom_of_its_element": {"Sr 4d": 0.42, "Pt 5d": 0.27, "Sn 5s": 0.037, "Sn 5p": 0.43}}, "ground_state": {"method": "r²SCAN", "program": "our DFT code", "energy_above_hull_meV_per_atom": 25, "magnetic_order": "none"}, "notes_on_the_results": {"notes": ["Within 1.5 eV of the Fermi level the density of states, per eV and atom and averaged over about 0.1 eV, is highest (0.72) at −1.00 eV. Within 1.5 eV of the Fermi level it is lowest (0.34) at +0.25 eV."]}, "run_times": {"this_property": ["Our DFT code, r²SCAN single point with density of states, 2 runs (9 atoms, 256 k-points, 1,800-point k-mesh for the density of states): 51 to 54 s each on 16 vCPUs (AMD EPYC).", "Of these, the runs added for the analysis of the shells (methods run: r²SCAN) used 14 vCPU-minutes.", "Of these, the runs added for the analysis of the Fermi level (methods run: r²SCAN) used 14 vCPU-minutes.", "A calculation may also rest on runs that weren't added for it."]}}